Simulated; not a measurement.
{"formula": "C8H15ClN2O", "space_group": "P-1", "property": "orbital make-up of the electronic states", "method": {"name": "r²SCAN+rVV10, with Löwdin's projections of the states", "program": "our DFT code", "known_error": "In our tests on 61 crystals, our DFT code and VASP agreed within 0.05 eV on a centre and 1 point on a share nine times in ten, but another choice of orbitals often changes a share by 10 to 60% of itself, and typically moves a centre by 0.1 eV, or by 0.3 for an early metal's d and 0.7 for a metal's p."}, "notes": ["Our DFT code projects the states on free atoms' orbitals, made orthogonal by Löwdin's method, and our own script averages over energy, so counts and shares are approximate.", "A shell's centre is the mean energy of the middle 80% of its filled states, over all its element's atoms, and its marks are the means around their 10% and 90% points. Its count includes its share of the bonds, so a formally empty shell has one too.", "Energies are from the valence-band top, and states are counted down to −12 eV. A shell may have gaps between its marks, so its centre is a mean and needn't be a level. Weight in a distant band can pull a mark far out, and the centre too.", "The shares of the highest filled and the lowest empty state are means over any states that are degenerate with them. Those within 0.3 eV can differ, since a flatter band nearby can outweigh that state.", "The rest of the states lies in shells that aren't named, such as most elements' outer s, or in no orbital, as between the atoms.", "The remaining notes are on the crystal's structure and ground state.", "In a crystal of molecules, the gap in r²SCAN+rVV10 was typically 35 to 45% narrower than by G₀W₀ in our tests."], "caution": "Some of these results are doubtful; see the notes after them.", "values": {"filled_shells": {"C 2p": {"electrons_per_atom": 2.8, "centre_eV": -5.4, "lower_mark_eV": -8.7, "upper_mark_eV": -2.0}, "H 1s": {"electrons_per_atom": 0.7, "centre_eV": -5.39, "lower_mark_eV": -9.2, "upper_mark_eV": -2.6}, "O 2p": {"electrons_per_atom": 4.3, "centre_eV": -3.56, "lower_mark_eV": -7.2, "upper_mark_eV": -0.6}, "N 2p": {"electrons_per_atom": 3.0, "centre_eV": -6.08, "lower_mark_eV": -10.7, "upper_mark_eV": -2.0}, "Cl 3p": {"electrons_per_atom": 5.8, "centre_eV": -0.33, "lower_mark_eV": -0.8, "upper_mark_eV": -0.1}}, "shares_within_0.3_eV_of_the_valence_band_top_percent": {"Cl 3p": 78, "O 2p": 9, "C 2p": 8, "H 1s": 3, "N 2p": 1, "the rest": 2}, "shares_within_0.3_eV_of_the_conduction_band_bottom_percent": {"C 2p": 52, "N 2p": 30, "H 1s": 12, "the rest": 6}, "shares_of_the_highest_filled_state_percent": {"Cl 3p": 74, "O 2p": 12, "C 2p": 8, "H 1s": 4, "the rest": 2}, "shares_of_the_lowest_empty_state_percent": {"C 2p": 51, "N 2p": 30, "H 1s": 13, "the rest": 7}}, "structure": {"cell": {"a": 7.215, "b": 7.295, "c": 10.06, "alpha": 81.02, "beta": 73.85, "gamma": 66.68}, "sites": [["C", "2i", 0.1166, 0.1762, 0.1215], ["C", "2i", 0.1734, 0.8955, 0.7463], ["C", "2i", 0.2064, 0.6128, 0.1526], ["C", "2i", 0.2077, 0.6649, 0.453], ["C", "2i", 0.2571, 0.455, 0.2622], ["C", "2i", 0.2982, 0.296, 0.4659], ["C", "2i", 0.3284, 0.1622, 0.1288], ["C", "2i", 0.3385, 0.1575, 0.3755], ["H", "2i", 0.0124, 0.3324, 0.1098], ["H", "2i", 0.0383, 0.6707, 0.1604], ["H", "2i", 0.1355, 0.0983, 0.0306], ["H", "2i", 0.1179, 0.7915, 0.3949], ["H", "2i", 0.18, 0.9725, 0.8293], ["H", "2i", 0.1235, 0.6622, 0.5609], ["H", "2i", 0.2258, 0.9666, 0.6474], ["H", "2i", 0.2747, 0.7373, 0.7511], ["H", "2i", 0.2535, 0.7332, 0.1633], ["H", "2i", 0.2847, 0.552, 0.0504], ["H", "2i", 0.3009, 0.2859, 0.5742], ["H", "2i", 0.3567, 0.6761, 0.4455], ["H", "2i", 0.3851, -0.0027, 0.3853], ["H", "2i", 0.3948, 0.2338, 0.0347], ["H", "2i", 0.4317, 0.0065, 0.1399], ["O", "2i", 0.033, 0.0846, 0.2455], ["N", "2i", 0.2472, 0.4792, 0.3939], ["N", "2i", 0.3134, 0.2582, 0.2502], ["Cl", "2i", 0.3356, 0.3432, 0.7887]], "relaxed_in": "r²SCAN+rVV10", "starting_structure": "a measured one from the Crystallography Open Database"}, "ground_state": {"method": "r²SCAN+rVV10", "program": "our DFT code", "energy_above_hull_meV_per_atom": 173, "magnetic_order": "none"}, "notes_on_the_results": {"notes": ["What a shell has below the lowest energy that is counted, as in the 2s bands of N, O and F, is left out, so its count can be short. That limit may run through a band here, so the marks and centres of N 2p may depend on it.", "The remaining notes are on the crystal's structure and ground state.", "Its volume ends 6% smaller than in the measured structure from which it began. The calculation leaves out thermal and zero-point expansion."]}, "run_times": {"this_property": ["Our DFT code, r²SCAN+rVV10 single point with density of states (54 atoms, 48 k-points, 486-point k-mesh for the density of states): 1.8 min on 16 vCPUs (AMD EPYC)."]}}